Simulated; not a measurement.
{"what": "The least recoil energy that knocks N off a surface, as in sputtering and in the ion step of plasma atomic layer etching", "surface": "bare Mo(110), then modified (added N: 6 in the cell, or 7.2 per nm²)", "kick": "It's given to the N atom, along the outward normal.", "series": "Other records change the material, its ending, the modifier, its coverage, the kicked atoms or the angle.", "method": "Born–Oppenheimer molecular dynamics in plane-wave PAW DFT, with r²SCAN in VASP, a cutoff of 400 eV and no dipole correction. It has a shifted 2×2 mesh, Gaussian smearing of 0.2 eV, whose free energy it follows, and the PAW files Mo and N.", "search": "The kicked atoms are given one common velocity, and the rest start still, at 0 K. Velocity Verlet moves them on VASP's forces, with no thermostat and a time step that keeps each move under about 0.1 Å. As bonds stretch, the electrons are solved again from spin-polarised starts, and a lower state is taken. A trial near the threshold then goes back to about where that state became the lower. The energy that it still gains is added to the outward motion of the kicked atoms and their ligands. A trial ends once the leading atom has turned back, or has come clear, with whatever it carries, by 2.5 Å more than the covalent radii's sum and at least 4 Å, or by 0.8 Å less once it's over the whole slab and pulled by under 0.2 eV/Å. One that does neither in 1.6 ps or 700 steps, or that nears the slab's next image, counts as not leaving. One that is clear counts as leaving if it has energy to spare. That is its kinetic energy along the normal, less the binding that remains and the numerical drift of the total energy, of which a hot molecule, or one with atoms that weren't kicked, is charged only its rise's share. The binding comes from the slab and the fragment calculated apart, each neutral and as it stands. Kicks are tried until one that takes it off and one that doesn't lie within 6%. That assumes that a stronger kick never does less, which can fail where the atom runs into others or can take them with it. Where that seemed likely, a weaker kick was tried too.", "limits": "This is one site and one direction, and counts only the first flight. What leaves is taken to be neutral, and the electrons stay in their lowest state that was found. Their total spin is free to change, which a real flight may be too quick for, and would then cost more. There are no vibrations, which would spread the threshold, and no spin–orbit coupling, which would lower it for a heavy open-shell atom. It isn't the ion energy at which sputtering begins, since an ion passes on only part of its energy, and that has to be turned outwards.", "check_against_measurements": "Three thresholds in r²SCAN were checked against electron-beam damage. A threshold's largest part is the energy to free an atom, which was checked by 24 elements' cohesive energies, without zero-point or spin–orbit terms. In r²SCAN those are a mean of 0.36 eV (6%) off, and the differences between elements 0.51 eV (25%), of which 94% have the right sign. The three thresholds meet the marks that were set beforehand, but those differences miss theirs, of 20%, so a comparison between elemental solids is rough. Its bonds to other elements weren't checked.", "slab": "Mo₆₀N₆, over 84 Å². The slab was cut from the bulk crystal, with 5 atomic layers. The lowest 2 are held at the bulk's places. The modified layer is the lowest, in r²SCAN+rVV10 in our DFT code, of those that learned potentials proposed after 9,904 trial structures. A plasma leaves a layer that is less ordered, and often thicker. Its lattice is r²SCAN+rVV10's, from our DFT code. Its free atoms were relaxed in r²SCAN in VASP, to a largest force of 0.04 eV/Å.", "threshold_in_r²SCAN": {"eV": 6.61, "between_eV": [6.43, 6.784], "found": "as the middle of those two kicks, to within 2.7%", "the_N_leaves_just_above_it_as": "N", "ratio_to_the_frozen_removal_energy": 1.04}, "the_kicked_atoms": {"about": "In r²SCAN, before the kick. Bonds are judged by distance, up to 1.25 times the covalent radii's sum, but none is counted between a compound's cations, and only one for an H on a non-metal. Bader's charges scatter by about 0.1 e between like atoms.", "kicked_mass_Da": 14.0, "depth_of_the_N_under_the_highest_atom_Å": 0.0, "bonds_to_the_rest_Å": {"N–Mo": [1.95, 1.95, 2.06]}, "Bader_charges_e": {"the_kicked_N": -1.07, "mean_of_the_atoms_that_hold_it": {"Mo": 0.51}}}, "frozen_removal_energy": {"about": "The energy to take the kicked atoms far away with every atom frozen, theirs and the slab's, as single points on the r²SCAN structure. The slab and the free atoms are each neutral, and each the lowest that a few starting spins led to. The other methods start from r²SCAN's electronic states, and only rVV10 has long-range dispersion. Nothing relaxes, so it's more than a desorption energy.", "eV": {"r²SCAN": 6.38, "r²SCAN+rVV10": 6.49, "PBEsol": 7.19, "RPBE": 6.2}, "the_methods": "agree that it costs energy", "spread_eV": 1.0, "spread_%_of_r²SCAN's": 15.6, "moments_in_r²SCAN_μB": {"free N": 3, "the slab that is left": 0.0}}, "trials_in_r²SCAN": [{"kick_eV": 6.43, "outcome": "the N turned back", "after_fs": 103, "steps_calculated": 49, "highest_rise_Å": 1.98, "gained_by_changes_of_spin_state_eV": 0.09, "drift_of_the_total_energy_%_of_the_kick": 0.3}, {"kick_eV": 6.784, "outcome": "N leaves", "after_fs": 75, "steps_calculated": 40, "highest_rise_Å": 2.64, "kinetic_energy_along_the_normal_eV": 0.25, "binding_that_remains_eV": 0.07, "spare_eV": 0.14, "gained_by_changes_of_spin_state_eV": 0.1, "drift_of_the_total_energy_%_of_the_kick": 0.5}, {"kick_eV": 9.226, "outcome": "N leaves", "after_fs": 34, "steps_calculated": 34, "highest_rise_Å": 2.58, "kinetic_energy_along_the_normal_eV": 2.82, "binding_that_remains_eV": 0.08, "spare_eV": 2.71, "gained_by_changes_of_spin_state_eV": 0.02, "drift_of_the_total_energy_%_of_the_kick": 0.4}], "the_slowest_flight_that_left": {"about": "In r²SCAN, after the kick of 6.784 eV. The rise, the kinetic energy and the pull are along the normal, for the centre of mass of the kicked atoms with any ligands that hung on them, less any that have broken away. Their moment is that within the PAW spheres, which hold only part of it.", "columns": ["fs", "rise_Å", "kinetic_energy_eV", "the_cell's_potential_energy_eV", "pull_back_eV_per_Å", "moment_μB"], "rows": [[5.86, 0.53, 4.75, 2.03, 6.09, 0.0], [13.96, 1.05, 1.81, 4.86, 3.59, 1.14], [27.21, 1.57, 0.72, 5.85, 1.15, 1.65], [44.06, 2.01, 0.39, 6.18, 0.44, 1.82], [69.32, 2.53, 0.26, 6.3, 0.12, 1.9]], "hardest_pull_eV_per_Å": 6.37, "at_a_rise_of_Å": 0.71, "as_N_comes_clear": {"angle_from_the_normal_deg": 17, "kinetic_energy_of_its_sideways_motion_eV": 0.02, "kinetic_energy_of_the_slab_eV": 0.25, "largest_move_of_an_atom_of_the_slab_Å": 0.26}}, "least_energy_of_a_particle_that_could_give_the_kick": {"about": "By the kinematics of one elastic head-on collision, from the r²SCAN threshold. They hold only for one direct hit from behind the atom, as by an electron that has crossed a thin foil, and aren't thresholds for a plasma's ions.", "an_ion_eV": {"He": 9.56, "Ne": 6.83, "Ar": 8.59, "Kr": 13.5, "Xe": 19.0}, "an_electron_keV": 40.6}, "tests_of_the_method": {"The frozen removal energy in r²SCAN on a shifted 4×4 mesh": {"eV": 6.36, "difference_eV": -0.01, "difference_%": -0.2}, "The frozen removal energy in r²SCAN with harder or semicore PAW files at 600 eV": {"eV": 6.54, "difference_eV": 0.16, "difference_%": 2.5}}, "structure": {"about": "In Å, with atoms counted from 0.", "cell": [[10.428, 0.0, 0.0], [-3.792, 8.044, 0.0], [0.0, 0.0, 24.0]], "symbols": ["Mo", "Mo", "Mo", "Mo", "Mo", "Mo", "Mo", "Mo", "Mo", "Mo", "Mo", "Mo", "Mo", "Mo", "Mo", "Mo", "Mo", "Mo", "Mo", "Mo", "Mo", "Mo", "Mo", "Mo", "Mo", "Mo", "Mo", "Mo", "Mo", "Mo", "Mo", "Mo", "Mo", "Mo", "Mo", "Mo", "Mo", "Mo", "Mo", "Mo", "Mo", "Mo", "Mo", "Mo", "Mo", "Mo", "Mo", "Mo", "Mo", "Mo", "Mo", "Mo", "Mo", "Mo", "Mo", "Mo", "Mo", "Mo", "Mo", "Mo", "N", "N", "N", "N", "N", "N"], "positions": [[-0.474, 4.692, 2.0], [0.0, 7.373, 2.0], [1.422, 0.67, 2.0], [1.896, 3.352, 2.0], [2.37, 6.033, 2.0], [4.266, 2.011, 2.0], [4.74, 4.692, 2.0], [5.214, 7.373, 2.0], [6.636, 0.67, 2.0], [7.11, 3.352, 2.0], [-2.844, 6.033, 2.0], [-0.948, 2.011, 2.0], [0.948, 5.362, 4.223], [5.214, 0.0, 4.223], [2.844, 1.341, 4.223], [3.318, 4.022, 4.223], [3.792, 6.703, 4.223], [5.688, 2.681, 4.223], [6.162, 5.362, 4.223], [0.0, 0.0, 4.223], [8.058, 1.341, 4.223], [-1.896, 4.022, 4.223], [-1.422, 6.703, 4.223], [0.474, 2.681, 4.223], [2.366, 6.027, 6.452], [6.646, 0.656, 6.441], [4.274, 2.011, 6.452], [4.735, 4.703, 6.444], [5.211, 7.367, 6.461], [7.111, 3.35, 6.463], [-2.837, 6.016, 6.439], [1.408, 0.668, 6.447], [-0.954, 2.019, 6.441], [-0.471, 4.686, 6.45], [-0.004, 7.386, 6.423], [1.894, 3.362, 6.433], [3.767, 6.668, 8.665], [8.068, 1.327, 8.741], [5.702, 2.694, 8.594], [6.172, 5.346, 8.749], [-0.013, -0.005, 8.595], [-1.852, 4.021, 8.666], [-1.435, 6.701, 8.7], [2.838, 1.357, 8.605], [0.472, 2.663, 8.724], [0.934, 5.389, 8.617], [5.232, 0.008, 8.71], [3.34, 4.017, 8.723], [4.929, 7.178, 10.933], [-0.839, 1.69, 10.983], [7.44, 3.445, 10.927], [-2.938, 6.163, 10.778], [1.567, 0.734, 10.919], [-0.393, 4.68, 11.05], [-0.011, 7.412, 10.749], [4.117, 1.941, 10.911], [1.861, 3.413, 10.755], [2.322, 5.945, 11.041], [6.614, 0.832, 10.771], [4.906, 4.4, 10.986], [0.626, 6.044, 12.044], [-1.358, 3.303, 12.017], [3.999, 5.833, 12.018], [5.804, 2.644, 11.705], [-0.051, -0.113, 11.712], [2.542, 1.98, 12.062]], "held_atoms": [0, 1, 2, 3, 4, 5, 6, 7, 8, 9, 10, 11, 12, 13, 14, 15, 16, 17, 18, 19, 20, 21, 22, 23], "kicked_atoms": [65], "direction_of_the_kick": [0, 0, 1], "moves_of_over_0.2_Å_by_the_end_of_the_trial_at_6.784_eV": {"Mo 56": [0.09, -0.21, 0.12], "N 65": [0.13, -0.32, 2.64]}}, "run_times": ["r²SCAN relaxation in VASP (66 atoms): 1,355 s on 32 vCPUs (Intel Xeon).", "single point in VASP (r²SCAN), 8 runs (65 to 66 atoms): 261 to 1,527 s each on 32 vCPUs (AMD EPYC, Intel Xeon).", "single points of a free atom or molecule in VASP, in several spin states (r²SCAN), 2 runs (1 atoms): 18 to 43 s each on 16 vCPUs (AMD EPYC, Intel Xeon).", "a leg of a r²SCAN trajectory in VASP, 6 runs (66 atoms): 724 to 4,598 s each on 32 vCPUs (AMD EPYC).", "single points in VASP (r²SCAN, r²SCAN+rVV10, PBEsol, RPBE), 2 runs (65 to 66 atoms): 399 to 434 s each on 32 vCPUs (AMD EPYC).", "single points of a free atom or molecule in VASP, in several spin states (r²SCAN, r²SCAN+rVV10, PBEsol, RPBE) (1 atoms): 28 s on 16 vCPUs (AMD EPYC).", "r²SCAN single point in VASP, with Bader's charges by critic2 (66 atoms): 424 s on 32 vCPUs (AMD EPYC)."]}